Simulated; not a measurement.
{"formula": "Nb6CoSn2", "space_group": "P-62m", "property": "orbital make-up of the electronic states", "method": {"name": "r²SCAN, with Löwdin's projections of the states", "program": "our DFT code", "known_error": "In our tests on 61 crystals, our DFT code and VASP agreed within 0.05 eV on a centre and 1 point on a share nine times in ten, but another choice of orbitals often changes a share by 10 to 60% of itself, and typically moves a centre by 0.1 eV, or by 0.3 for an early metal's d and 0.7 for a metal's p."}, "notes": ["Our DFT code projects the states on free atoms' orbitals, made orthogonal by Löwdin's method, and our own script averages over energy, so counts and shares are approximate.", "A shell's centre is the mean energy of the middle 80% of its filled states, over all its element's atoms, and its marks are the means around their 10% and 90% points. Its count includes its share of the bonds, so a formally empty shell has one too.", "Energies are from the Fermi level, and states are counted down to −12 eV, or −17 for Nb 4d, Sn 5s and Sn 5p. A shell may have gaps between its marks, so its centre is a mean and needn't be a level. Weight in a distant band can pull a mark far out, and the centre too.", "Densities of states are of both spins, and are converged to about 5%, except beside narrow peaks and in dips. Those at the Fermi level are averaged over about 0.1 eV, so beside a steep edge they take in its tail.", "The rest of the states lies in shells that aren't named, such as most elements' outer s, or in no orbital, as between the atoms. Most metals' empty p shells aren't projected on, so their neighbours' counts and shares take in part of that weight.", "These states are calculated without spin–orbit coupling, which would split Sn 5p.", "The remaining notes are on the crystal's structure and ground state.", "r²SCAN puts the magnetic metals Cr, Fe and Co too low in energy beside many of their compounds, so one that has been made can seem unstable, most of all where that element is among its competing phases."], "caution": "The crystal's structure or ground state is in some doubt; see the notes after the results.", "structure": {"cell": {"a": 7.413, "c": 3.449}, "sites": [["Nb", "3f", 0.3864, 0, 0], ["Nb", "3g", 0.759, 0, 0.5], ["Co", "1a", 0, 0, 0], ["Sn", "2d", "1/3", "2/3", 0.5]], "relaxed_in": "r²SCAN", "starting_structure": "a calculated one from the Alexandria database"}, "values": {"filled_shells": {"Nb 4d": {"electrons_per_atom": 4.3, "centre_eV": -2.06, "lower_mark_eV": -4.4, "upper_mark_eV": -0.5}, "Co 3d": {"electrons_per_atom": 7.7, "centre_eV": -2.52, "lower_mark_eV": -3.6, "upper_mark_eV": -0.8}, "Sn 5s": {"electrons_per_atom": 1.2, "centre_eV": -8.37, "lower_mark_eV": -9.5, "upper_mark_eV": -5.0}, "Sn 5p": {"electrons_per_atom": 2.8, "centre_eV": -3.26, "lower_mark_eV": -5.2, "upper_mark_eV": -1.3}}, "states_at_the_fermi_level_per_eV_per_atom": 0.48, "mean_states_per_eV_per_atom_in_ranges_from_the_fermi_level": {"−1.5 to 0 eV": 0.99, "−0.3 to 0 eV": 0.65, "0 to 0.3 eV": 0.56, "0 to 1.5 eV": 0.79}, "shares_at_the_fermi_level_percent": {"Nb 4d": 82, "Co 3d": 10, "Sn 5p": 2, "the rest": 5}, "states_at_the_fermi_level_per_eV_per_atom_of_its_element": {"Nb 4d": 0.6, "Co 3d": 0.43, "Sn 5s": 0.008, "Sn 5p": 0.054}}, "ground_state": {"method": "r²SCAN", "program": "our DFT code", "energy_above_hull_meV_per_atom": 104, "magnetic_order": "antiferromagnetic"}, "notes_on_the_results": {"notes": ["Within 1.5 eV of the Fermi level the density of states, per eV and atom and averaged over about 0.1 eV, is highest (1.37) at −0.95 eV. Within 1.5 eV of the Fermi level it is lowest (0.48) at the Fermi level.", "The remaining notes are on the crystal's structure and ground state.", "DFT often gives a metal weak moments that the real one lacks, so this one's may not be real."]}, "run_times": {"this_property": ["Our DFT code, r²SCAN single point with density of states (18 atoms, 180 k-points, 10×10×10 k-mesh for the density of states, spin-polarised): 77 s on 16 vCPUs (AMD EPYC)."]}}